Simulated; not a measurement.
{"formula": "RbMg4Sb2As", "space_group": "P4/mmm", "property": "spin–orbit splittings at the band edges", "method": {"name": "r²SCAN with spin–orbit coupling", "program": "dft", "known_error": "In our tests on 11 semiconductors with no atom heavier than tellurium, r²SCAN's split-off energies were typically 5% under the measured ones (in Carrier and Wei, arXiv:cond-mat/0403409), while its gaps are usually too narrow, and its spin splittings have had only one test against measurement (Sakano et al., arXiv:1205.3005)."}, "notes": ["The bands, and so the gap, were made self-consistent with spin–orbit coupling, with no atom moved.", "The crystal has an inversion, which with time reversal keeps every level twofold, so no band's spins are split.", "Coordinates of k are in the reciprocal axes of the conventional cell.", "The remaining notes are on the crystal's structure and ground state.", "Without spin–orbit coupling, a narrow gap in r²SCAN+rVV10 of a compound of Sb, Te, Hg or Tl can be too wide as well as too narrow."], "structure": {"cell": {"a": 4.601, "c": 10.868}, "sites": [["Rb", "1a", 0, 0, 0], ["Mg", "4i", 0, 0.5, 0.3466], ["Sb", "2h", 0.5, 0.5, 0.2021], ["As", "1b", 0, 0, 0.5]], "relaxed_in": "r²SCAN+rVV10", "starting_structure": "a calculated one from the Open Quantum Materials Database"}, "values": {"r²SCAN_gap_without_the_coupling_eV": 1.19, "r²SCAN_gap_with_the_coupling_eV": 1.12, "valence_top_at": "near k = (0.08, 0, 0)", "conduction_bottom_at": "Γ", "valence_spin_splitting_meV": 0, "valence_spin_splitting_coefficient_α_eV_Å": 0, "conduction_spin_splitting_meV": 0, "conduction_spin_splitting_coefficient_α_eV_Å": 0}, "ground_state": {"method": "r²SCAN+rVV10", "program": "dft", "energy_above_hull_meV_per_atom": 31, "magnetic_order": "none"}, "notes_on_the_results": {"notes": ["Without the coupling, neither edge is a threefold level that lies clear of the other bands, so no split-off energy is given."]}, "run_times": {"this_property": ["r²SCAN single point, 2 runs (8 atoms): 8 s (75 k-points) and 9 s (192 k-points) on 4 vCPUs (Intel Xeon).", "r²SCAN single point with band energies, 2 runs (8 atoms, 75 k-points): 10 s (bands at 37 k-points) and 14 s (bands at 40 k-points) on 4 vCPUs (Intel Xeon).", "r²SCAN+SOC single point with band energies (8 atoms, 75 k-points, with a search for the band edges over many further k-points): 8 s on 16 vCPUs (Intel Xeon).", "Together these used 4.9 vCPU-minutes."]}}